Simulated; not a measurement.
{"formula": "ErPS", "space_group": "Pnma", "property": "electric field gradients and quadrupole couplings", "method": {"name": "r²SCAN", "program": "our DFT code", "known_error": "In our tests on 74 crystals, 83 quadrupole couplings of various elements lay typically 10% from the measured ones, and within 25% four times in five, though small ones can be far off."}, "notes": ["The gradients are for atoms at rest. Vzz is the tensor's principal value of largest size. A coupling is the size of eQVzz/h, for the isotope's tabulated quadrupole moment Q (Stone, IAEA, INDC(NDS)-0833, 2021). A site's number counts its element's sites in the structure's order.", "Any hyperfine field from the 4f moments of Er is left out.", "The remaining notes are on the crystal's structure and ground state.", "Er is calculated as trivalent, with its 4f electrons held in the core, so their moment and levels are left out. Its PAW file is pslibrary's, regenerated with an added f projector that was set by agreement with VASP."], "caution": "The crystal's structure or ground state is in some doubt; see the notes after the results.", "values": {"sites": {"Er1": {"Vzz_1e21_V_per_m2": null}, "Er2": {"Vzz_1e21_V_per_m2": null}, "P": {"Vzz_1e21_V_per_m2": -11.3, "asymmetry": 0.56}, "S1": {"Vzz_1e21_V_per_m2": -2.22, "asymmetry": 0.13, "Vzz_axis": "along c (towards a neighbouring Er)", "isotope": "33S", "quadrupole_coupling_size_MHz": 3.72, "highest_NQR_line_MHz": 1.86}, "S2": {"Vzz_1e21_V_per_m2": -1.95, "asymmetry": 0.59, "Vzz_axis": "towards a neighbouring Er", "isotope": "33S", "quadrupole_coupling_size_MHz": 3.27, "highest_NQR_line_MHz": 1.73}}}, "structure": {"cell": {"a": 5.305, "b": 5.275, "c": 16.562}, "sites": [["Er", "4c", 0.0124, 0.25, 0.1464], ["Er", "4c", 0.4853, 0.25, 0.8618], ["P", "8d", 0.208, 0.5364, 0.9974], ["S", "4c", 0.009, 0.25, 0.3156], ["S", "4c", 0.4867, 0.25, 0.6889]], "relaxed_in": "r²SCAN", "starting_structure": "a calculated one from the Materials Project"}, "ground_state": {"method": "r²SCAN", "program": "our DFT code", "energy_above_hull_meV_per_atom": 0, "magnetic_order_without_4f_moments": "none"}, "notes_on_the_results": {"notes": ["In 10²¹ V/m², Vzz comes out as +7.16 (asymmetry 0.16) at Er1 and +6.86 (asymmetry 0.42) at Er2. That isn't given as a value, since the 4f electrons are frozen as a round shell, which leaves out their own gradient.", "By Löwdin's projections, S1's p orbital along the axis of Vzz holds 1.62 electrons, and the two across it 1.56 each on average; S2's p orbital along the axis of Vzz holds 1.62 electrons, and the two across it 1.56 each on average. These counts move charge from anions to cations, so they compare only between sites with like neighbours, and to about 0.03 electron. In our tests an imbalance of under 0.2 electron followed the gradient poorly.", "The remaining notes are on the crystal's structure and ground state.", "Learned potentials relaxed some other structures of this formula and put them higher, and DFT didn't calculate them, so one may still be lower.", "In r²SCAN, a gap as narrow as this crystal's is often half the real one, or less."]}, "run_times": {"this_property": ["Our DFT code, r²SCAN single point with electric field gradients (24 atoms, 100 k-points): 13 s on 16 vCPUs (AMD EPYC).", "Our DFT code, r²SCAN single point (24 atoms, 100 k-points): 14 s on 16 vCPUs (AMD EPYC).", "Together these used 7.2 vCPU-minutes."]}}